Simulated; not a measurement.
{"formula": "YRu2Ge2", "space_group": "I4/mmm", "property": "relaxed structure and formation energy", "method": {"name": "r²SCAN", "program": "dft", "known_error": "On alloys and other crystals with few anions or none in our tests, it missed measured formation enthalpies by 0.05 eV per atom and volumes by 1.5% on average."}, "notes": ["A learned potential took the relaxation's first steps, and DFT finished it. No distortion of lower symmetry was looked for, except any that an order of spins or orbitals brings, so the crystal may be unstable against one.", "The hull is built from a list of measured and predicted phases of these elements, in the same method. Most of those were relaxed by a learned potential and then loosely by DFT, which in a few left the potential's cell as it was.", "In our tests the cohesive energies of 22 transition metals missed by 0.4 eV per atom on average, and a compound carries its elements' errors in proportion.", "The states at the Fermi level are averaged over about 0.1 eV.", "The formation energy is relative to hcp Y (ferromagnetic in r²SCAN, unlike the real metal; the moments lower it by about 40 meV per atom), hcp Ru and diamond Ge.", "Our list of phases has no other structure of this formula, so none was compared."], "structure": {"cell": {"a": 4.244, "c": 9.794}, "sites": [["Y", "2a", 0, 0, 0], ["Ru", "4d", 0, 0.5, 0.25], ["Ge", "4e", 0, 0, 0.3688]], "relaxed_in": "r²SCAN", "before_relaxation": {"source": "a measured one from the Crystallography Open Database", "space_group": "I4/mmm", "cell": {"a": 4.225, "c": 9.837}, "sites": [["Y", "2a", 0, 0, 0], ["Ru", "4d", 0, 0.5, 0.25], ["Ge", "4e", 0, 0, 0.371]]}}, "values": {"formation_energy_eV_per_atom": -0.705, "energy_above_hull_meV_per_atom": 0, "cohesive_energy_eV_per_atom": 5.6, "band_gap_eV": 0.0, "states_at_fermi_level_per_eV_per_atom": 0.44, "unenhanced_sommerfeld_coefficient_mJ_per_K2_per_mol_of_atoms": 1.03, "density_g_per_cm3": 8.21, "volume_Å3_per_atom": 17.64, "magnetic_order": "none", "dimensions_of_bonding": 3, "is_polar": false, "nearest_neighbours_Å": {"Ru–Ge": 2.42, "Y–Ru": 3.24}, "neighbours": {"Y": "8 Ru at 3.24 Å and 8 Ge at 3.26 Å [2 more Ge at 3.61 Å]", "Ru": "4 Ge at 2.42 Å, 4 Ru at 3.00 Å and 4 Y at 3.24 Å", "Ge": "4 Ru at 2.42 Å, 1 Ge at 2.57 Å and 4 Y at 3.26 Å [1 more Y at 3.61 Å]"}, "lowest_mixture_of_other_formulas": [{"formula": "Y2Ru3Ge5", "space_group": "Ibam", "share_of_atoms": 0.5, "formation_energy_eV_per_atom": -0.677, "structure_is_from": "the Materials Project"}, {"formula": "Y4Ru7Ge6", "space_group": "Im-3m", "share_of_atoms": 0.425, "formation_energy_eV_per_atom": -0.649, "structure_is_by_analogy": true}, {"formula": "Ru", "share_of_atoms": 0.075}], "energy_above_that_mixture_meV_per_atom": -91}, "measured": ["Measured at an unlisted temperature: a = 4.225 Å and c = 9.837 Å (Francois et al., Journal of the Less-Common Metals 113, 231, 1985; COD 1538035). The relaxed volume is 0.5% larger. In the measured cell, the relaxed fractional coordinates put every atom within 0.03 Å of its measured place.", "Measured: volume 17.56 Å³/atom (diffraction)."], "notes_on_the_results": {"notes": ["The relaxed crystal is itself among the listed phases, one from the Materials Project, and the Materials Project or the COD lists a sample in its space group.", "No lower state came from starting with parallel or opposed spins."]}, "run_times": {"relaxation_and_ground_state": ["r²SCAN single point, 13 runs: from 3 s (5 atoms, 432 k-points, light settings) to 75 s (10 atoms, 216 k-points, spin-polarised, light settings) on 4 vCPUs, summing to 5.6 min.", "r²SCAN relaxation (5 atoms, 512 k-points, 4 steps): 16 s on 4 vCPUs (AMD EPYC).", "r²SCAN single point with band energies (5 atoms, 512 k-points, bands at 210 k-points): 10 s on 4 vCPUs (AMD EPYC).", "Together these used 24 vCPU-minutes."]}}